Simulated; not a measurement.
{"what": "Modifying a surface, as before an etch: O replaced by 2 F, on bare monoclinic HfO₂(-111)", "coverage": "4 exchanges in the cell, which is 3.1 per nm², or 4/3 for each (1×1) cell of the unreconstructed face", "series": "The coverage changes, through 1, 2, 4, 7, 9 and 14 in the cell.", "method": "Plane-wave PAW DFT in our DFT code, with a smooth cutoff centred on 570 eV, a Γ-centred 2×2 mesh, a dipole correction, and Gaussian smearing of 0.02 eV, extrapolated to zero. Slabs and gases were relaxed in r²SCAN+rVV10. RPBE, rev-vdW-DF2 and HSE06 are single points on the r²SCAN+rVV10 structures and lattice, and of those only rev-vdW-DF2 has dispersion. The cell keeps the untreated lattice, so a modified layer can be strained. Energies have no zero-point, thermal or spin–orbit terms, and none is a barrier. Each slab's energy had a search for lower electronic states, spin-polarised ones included (a lighter one in HSE06). Each gas is the lowest of a few shapes, in each functional's own lowest spin, which needn't be the measured ground state.", "starting_surface": "Hf₃₆O₇₂, over 131.0 Å². The slab was cut from the bulk crystal, with 3 trilayers, of which the lowest is held. Its back is bare and relaxed.", "search": "Basin hopping with short anneals, on the learned potentials PET-MAD-XS and PET-MAD-S (1.6), which have no spin, tried 8,748 structures, with the added atoms on the surface, in its bonds and beneath it. The lowest structures on like materials and with other added elements were also tried here, first on a learned potential. The surface's own atoms could move, but none was added or lost beyond the exchange, which fixes only the net composition. A structure didn't count if a molecule had come off, if two like added atoms had bonded, if one lay among the held atoms, or if it stood over 6 Å above the starting top. DFT calculated 16 of them and relaxed 16, with PET-MAD-S choosing the optimiser's steps. The lowest in this cell needn't be the real surface's form, nor one that it can reach.", "known_errors": "This surface's values haven't been checked against measurements. On elemental metals, r²SCAN+rVV10 overbound 14 measured adatoms by a mean 12% of their bonds (0.41 eV), and RPBE erred by 5%. Against nine measured enthalpies of reactions among main-group gases, the bare electronic energies were off by a mean 2% (0.16 eV) in r²SCAN+rVV10, 8% in RPBE, 5% in rev-vdW-DF2 and 2% in HSE06. Against four of tungsten's fluorides, which also lack spin–orbit coupling, r²SCAN+rVV10 overbound by a mean 7% (0.9 eV). Removal energies haven't been checked against measurements, and aren't etch rates. They can jump by several eV between coverages, with how well the hole heals. Of about 1,600 whose remaining atoms another calculation also reached, a fifth were over 10% lower with the rest in its lowest known form. RPBE's removal energies can be far below the others'. In one test each on Si, TiN and HfO₂, relaxing the slabs in RPBE at its own volume raised them by 1, 5 and 19% (up to 0.65 eV), which closed under a fifth of that difference. A second search, twice as hard and from another seed, ended over 0.05 eV a cell above or below the first in 3 of 78 plain overlayers, and in 33 of 76 rebuilt layers. Those 33 differed by a median 3% of the mean reaction energy (0.04 eV), and four by over 10%. On the same structures and one k-point, VASP differed from our DFT code by a mean 0.7% in both 173 reaction energies (0.01 eV) and 100 removal energies (0.03 eV).", "lowest_structure_in_r²SCAN+rVV10": "The added atoms lie on the surface, and break none of its back bonds.", "reaction_energies_eV (negative is downhill)": [{"reaction": "O(surface) + 2 HF(g) → 2 F(surface) + H₂O(g)", "mean_from_the_starting_surface": {"r²SCAN+rVV10": -2.39, "RPBE": -1.68, "rev-vdW-DF2": -2.08, "HSE06": -2.08}, "methods_on_its_sign": "they agree", "mean_from_2_to_4_in_the_cell": {"r²SCAN+rVV10": -2.16, "RPBE": -1.5, "rev-vdW-DF2": -1.86, "HSE06": -1.88}}, {"reaction": "O(surface) + F₂(g) → 2 F(surface) + 1/2 O₂(g)", "mean_from_the_starting_surface": {"r²SCAN+rVV10": -5.53, "RPBE": -4.72, "rev-vdW-DF2": -5.08, "HSE06": -5.28}, "methods_on_its_sign": "they agree"}], "taking_off_an_atom": {"about": "The energy to take one atom of the surface into the gas, alone or with ligands from within 5 Å. PET-MAD-S ranked up to 12 unlike atoms that have enough within that reach, mostly with only their own and the nearest others, and DFT relaxed what the easiest of those left behind. That had no further search, so each value is an upper bound on its reaction's energy in this cell. A lone atom was taken from a modified site. Bonds and moves are net changes, since a like atom can drop into the hole. Only these products were tried.", "from_this_surface": [{"leaves_as": "HfF₄(g)", "its_unpaired_electrons_in_r²SCAN+rVV10": 0, "energy_eV": {"r²SCAN+rVV10": 7.02, "RPBE": 3.22, "rev-vdW-DF2": 5.83, "HSE06": 5.45}, "methods_on_the_sign": "they agree", "bonds_cut": {"Hf–O": 6, "Hf–F": 6}, "net_bonds_gained_by_the_rest": {"Hf–F": -1}, "its_ligands": "It had 1 of its 4 ligands, and took 3 from other atoms.", "atoms_tried": 10, "largest_move_of_the_rest_Å": 1.8}]}, "the_modified_layer": {"about": "All in r²SCAN+rVV10, as means over each group. For the surface's own atoms, two numbers are the values before and after the modification. Bonds are judged by distance. A back bond joins two of the starting surface's atoms, other than H and terminal groups, and counts as broken once it's 25% longer or another atom has gone into it. ICOHP (more negative for a stronger covalent bond, and not a bond energy) and the bond order ICOBI come from our DFT code's own, still provisional projection, and compare only between bonds of the same elements. Bader's charges are left out where their basins are in doubt. Löwdin's depend on the projection, and show only trends.", "added_atoms": [{"atoms": "5 F, bonded to 2 Hf", "height_over_those_Å": 1.31, "Bader_charge_e": -0.77, "Löwdin_charge_e": -0.47, "F–Hf": {"length_Å": 2.174, "range_Å": [2.07, 2.48], "ICOHP_eV": -3.72, "ICOBI": 0.39}}, {"atoms": "2 F, bonded to 1 Hf", "height_over_those_Å": 1.8, "Bader_charge_e": -0.73, "Löwdin_charge_e": -0.47, "F–Hf": {"length_Å": 1.936, "ICOHP_eV": -6.73, "ICOBI": 0.77}}, {"atoms": "1 F, bonded to 3 Hf", "height_over_those_Å": -0.21, "Bader_charge_e": -0.8, "Löwdin_charge_e": -0.45, "F–Hf": {"length_Å": 2.23, "range_Å": [2.16, 2.32], "ICOHP_eV": -2.86, "ICOBI": 0.27}}], "lowest_and_highest_added_atom_over_the_starting_top_Å": [-1.32, 0.8], "mean_distance_to_the_nearest_like_added_atom_Å": {"F": 3.11}, "the_surface's_atoms": [{"atoms": "6 Hf, bonded to 1 F of the added atoms", "rise_Å": -0.04, "Bader_charge_e": [2.69, 2.74], "change_of_Löwdin_charge_e": 0.07, "back_bonds_an_atom": {"before": 6.5, "kept": 5.8, "lost_in_the_exchange": 0.7}, "kept_back_bonds": {"to": "O", "length_Å": [2.165, 2.146], "ICOHP_eV": [-4.26, -4.39], "ICOBI": [0.518, 0.531]}}, {"atoms": "3 Hf, bonded to 2 F of the added atoms", "rise_Å": 0.08, "Bader_charge_e": [2.69, 2.76], "change_of_Löwdin_charge_e": 0.06, "back_bonds_an_atom": {"before": 6.0, "kept": 5.0, "lost_in_the_exchange": 1.0}, "kept_back_bonds": {"to": "O", "length_Å": [2.126, 2.136], "ICOHP_eV": [-4.66, -4.56], "ICOBI": [0.579, 0.559]}}, {"atoms": "1 Hf, bonded to 3 F of the added atoms", "rise_Å": -0.05, "Bader_charge_e": [2.69, 2.79], "change_of_Löwdin_charge_e": 0.12, "back_bonds_an_atom": {"before": 6.0, "kept": 4.0, "lost_in_the_exchange": 2.0}, "kept_back_bonds": {"to": "O", "length_Å": [2.149, 2.084], "ICOHP_eV": [-4.47, -5.11], "ICOBI": [0.555, 0.637]}}], "broken_back_bonds_in_the_cell": 0}, "levels_eV": {"about": "The edges are the highest filled and lowest empty levels on the mesh, from the vacuum over the top face. The whole slab's are often states of its untreated back. They are a thin slab's, which may be surface states, and aren't the bulk's ionisation energy or electron affinity.", "edges": {"r²SCAN+rVV10": {"before": {"whole_slab": [-6.84, -2.36]}, "after": {"whole_slab": [-7.39, -2.94]}}, "HSE06": {"before": {"whole_slab": [-7.53, -1.91]}, "after": {"whole_slab": [-8.12, -2.53]}}}, "rise_of_the_vacuum_level_over_the_held_atoms'_potential": {"r²SCAN+rVV10": 0.54, "RPBE": 0.55, "rev-vdW-DF2": 0.52, "HSE06": 0.59}}, "other_structures": {"others_that_r²SCAN+rVV10_relaxed_to_within_0.01_to_0.2_eV_a_cell": 5, "some_with_other_sites_or_bonds (which needn't be the next lowest)": [{"r²SCAN+rVV10_energy_above_this_one_eV_a_cell": 0.01, "added_atoms": "4 F bonded to 1 Hf; 3 F bonded to 2 Hf; 1 F bonded to 3 Hf. Broken bonds of the surface's own: 0."}, {"r²SCAN+rVV10_energy_above_this_one_eV_a_cell": 0.09, "added_atoms": "4 F bonded to 2 Hf; 3 F bonded to 1 Hf; 1 F bonded to 3 Hf, with at least one of those over 0.6 Å above it. Broken bonds of the surface's own: 0."}]}, "structure": {"about": "Relaxed in r²SCAN+rVV10, in Cartesian Å, and without its 54 deepest atoms.", "cell": [[11.87, 0.0, 0.0], [-4.945, 11.033, 0.0], [0.0, 0.0, 28.0]], "added": ["F 10.06 0.07 11.57", "F 2.19 6.45 11.31", "F -2.85 10.56 11.03", "F 8.71 2.91 10.98", "F 1.01 9.90 10.80", "F 0.26 2.54 10.77", "F 6.69 6.22 10.77", "F 9.86 1.55 9.46"], "others": ["O -2.34 5.42 10.25", "O 3.93 8.88 10.24", "O 3.28 1.73 10.23", "O 4.14 5.24 10.10", "O -1.47 8.88 9.99", "O 5.74 1.49 9.97", "O 6.45 8.76 9.94", "Hf -0.67 10.86 9.87", "O 0.08 5.14 9.86", "Hf -1.29 3.61 9.82", "Hf 5.01 7.12 9.82", "Hf 5.22 10.46 9.76", "Hf 4.51 3.25 9.57", "Hf -1.09 6.94 9.52", "Hf 2.03 5.71 9.51", "Hf -3.54 9.41 9.45", "Hf 7.60 2.04 9.43", "O 6.51 3.84 9.42", "O 0.22 0.14 9.31", "O 0.87 7.52 9.27", "Hf 2.15 9.08 9.21", "Hf 1.48 1.73 9.20", "Hf 7.79 5.43 9.15", "O 8.04 0.01 8.99", "O 2.45 3.72 8.88", "O -3.17 7.39 8.83", "O 3.28 7.19 8.59", "O -2.29 10.97 8.55", "O 8.90 3.65 8.55", "O 0.44 10.21 8.32", "O -0.16 2.88 8.29", "O 6.07 6.47 8.28", "O 5.11 10.16 7.64", "O 4.50 2.86 7.63", "O -1.15 6.51 7.58", "O 7.24 1.93 7.33", "O -3.96 9.30 7.28", "O 1.62 5.60 7.25", "O 2.43 9.19 7.11", "O 1.78 1.84 7.08", "O 8.04 5.52 7.02", "Hf 8.42 0.09 6.81", "Hf 2.76 3.79 6.76", "Hf -2.84 7.49 6.72", "O -1.54 9.04 6.59", "O 4.06 5.35 6.58", "O 9.66 1.68 6.58", "Hf 2.91 7.18 6.49", "Hf -2.68 10.88 6.47", "Hf 8.54 3.52 6.46"]}, "run_times": ["r²SCAN+rVV10 relaxation of the starting surface in our DFT code, with other functionals' single points (108 atoms): 774 s on 16 vCPUs (AMD EPYC).", "r²SCAN+rVV10 relaxations of a gas in our DFT code, with other functionals' single points, 5 runs (2 to 5 atoms): 143 to 1,851 s each on 8 vCPUs (AMD EPYC).", "relaxations with the treatment undone, on the learned potential PET-MAD-S (1.6): 129 s on 16 vCPUs (AMD EPYC).", "HSE06 single points in our DFT code, from r²SCAN+rVV10's states, 2 runs (108 to 112 atoms): 64 to 99 s each on one H200.", "basin hopping on the learned potentials PET-MAD-XS and PET-MAD-S (1.6), 2 runs (112 atoms): 1,801 to 2,296 s each on 16 vCPUs (AMD EPYC).", "r²SCAN+rVV10 relaxations of a coverage's candidates in our DFT code, with other functionals' single points (112 atoms): 3,368 s on 16 vCPUs (AMD EPYC).", "relaxations with a learned potential, and not DFT, 2 runs (112 atoms): 2 s each on one shared H100.", "r²SCAN+rVV10 relaxations of the surfaces that products leave behind, in our DFT code, with other functionals' single points (107 atoms): 603 s on 16 vCPUs (AMD EPYC)."]}